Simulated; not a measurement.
{"formula": "Mg3NiAg2", "space_group": "P4/mmm", "property": "electric field gradients and quadrupole couplings", "method": {"name": "r²SCAN", "program": "our DFT code", "known_error": "In our tests on 74 crystals, none a known magnet or with a U, 83 quadrupole couplings lay typically 10% from the measured ones, but small ones can be far off, and in four salts with nearly degenerate d orbitals Fe's Mössbauer splittings were mostly 1.6 to 3 times too large."}, "notes": ["The gradients are for atoms at rest. Vzz is the tensor's principal value of largest size. A coupling is the size of eQVzz/h, for the isotope's tabulated quadrupole moment Q (Stone, IAEA, INDC(NDS)-0833, 2021). A site's number counts its element's sites in the structure's order.", "The gradient at Ni is less sure than the known error says. In our repeats of gradients over 0.3 × 10²¹ V/m² that passed our other checks, our DFT code's and VASP's sizes differed by over a quarter at 17 of 48 sites of Ni and 12 of 44 of Ir, against 4% of all others.", "The gradients are those of the magnetic state, whose order, uneven filling of the orbitals or slight distortion can give a site a gradient or an asymmetry that the structure's symmetry forbids. Where it makes a site's atoms differ, the largest is given. An NQR line leaves out the hyperfine field of that order, which would split it."], "caution": "Some of these results are doubtful; see the notes after them.", "structure": {"cell": {"a": 3.139, "c": 10.109}, "sites": [["Mg", "1a", 0, 0, 0], ["Mg", "2g", 0, 0, 0.3557], ["Ni", "1d", 0.5, 0.5, 0.5], ["Ag", "2h", 0.5, 0.5, 0.1804]], "relaxed_in": "r²SCAN", "starting_structure": "a calculated one from the Alexandria database"}, "values": {"sites": {"Mg1": {"Vzz_1e21_V_per_m2": -0.21, "asymmetry": 0.0, "Vzz_axis": "along c", "isotope": "25Mg", "quadrupole_coupling_size_MHz": 1.01, "highest_NQR_line_MHz": 0.302}, "Mg2": {"Vzz_1e21_V_per_m2": 0.24, "asymmetry": 0.0, "Vzz_axis": "along c (towards a neighbouring Mg)", "isotope": "25Mg", "quadrupole_coupling_size_MHz": 1.16, "highest_NQR_line_MHz": 0.347}, "Ni": {"Vzz_1e21_V_per_m2": -1.24, "asymmetry": 0.0, "isotope": "61Ni", "quadrupole_coupling_size_MHz": 4.87, "highest_NQR_line_MHz": 2.44}, "Ag": {"Vzz_1e21_V_per_m2": null}}}, "ground_state": {"method": "r²SCAN", "program": "our DFT code", "energy_above_hull_meV_per_atom": 34, "magnetic_order": "antiferromagnetic", "kind_of_order_is_decided_in_this_method": false}, "notes_on_the_results": {"notes": ["In 10²¹ V/m², Vzz comes out as +0.17 (asymmetry 0.00) at Ag. That isn't given as a value, since it changes much with the k-points.", "At Mg1, a coarser mesh of k-points changes the gradient by 12%.", "At Ni, a coarser mesh of k-points may change the gradient by up to a quarter, or by 0.04 × 10²¹ V/m² where it is small.", "The remaining notes are on the crystal's structure and ground state.", "The magnetic order is undecided, since the lowest states are too close to rank with confidence. DFT often gives a metal weak moments that the real one lacks, so this one's may not be real."]}, "run_times": {"this_property": ["Our DFT code, r²SCAN single point with electric field gradients, 2 runs (12 atoms, spin-polarised): 22 s (484 k-points) and 42 s (900 k-points) on 16 vCPUs (AMD EPYC)."]}}